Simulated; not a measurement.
{"formula": "Ca3Ni4As4", "space_group": "Pmmm", "property": "electric field gradients and quadrupole couplings", "method": {"name": "r²SCAN", "program": "our DFT code", "known_error": "In our tests on 74 crystals, none a known magnet or with a U, 83 quadrupole couplings lay typically 10% from the measured ones, but small ones can be far off, and in four salts with nearly degenerate d orbitals Fe's Mössbauer splittings were mostly 1.6 to 3 times too large."}, "notes": ["The gradients are for atoms at rest. Vzz is the tensor's principal value of largest size. A coupling is the size of eQVzz/h, for the isotope's tabulated quadrupole moment Q (Stone, IAEA, INDC(NDS)-0833, 2021). A site's number counts its element's sites in the structure's order.", "The gradients are those of the magnetic state, whose order, uneven filling of the orbitals or slight distortion can give a site a gradient or an asymmetry that the structure's symmetry forbids. Where it makes a site's atoms differ, the largest is given. An NQR line leaves out the hyperfine field of that order, which would split it."], "caution": "Some of these results are doubtful; see the notes after them.", "values": {"sites": {"Ca1": {"Vzz_1e21_V_per_m2": 1.05, "asymmetry": 0.35, "isotope": "43Ca", "quadrupole_coupling_size_MHz": 1.03, "highest_NQR_line_MHz": 0.219}, "Ca2": {"Vzz_1e21_V_per_m2": 0.49, "asymmetry": 0.02, "isotope": "43Ca", "quadrupole_coupling_size_MHz": 0.481, "highest_NQR_line_MHz": 0.103}, "Ni1": {"Vzz_1e21_V_per_m2": -3.65, "asymmetry": 0.75, "isotope": "61Ni", "quadrupole_coupling_size_MHz": 14.3, "highest_NQR_line_MHz": 7.79}, "Ni2": {"Vzz_1e21_V_per_m2": -4.8, "asymmetry": 0.14, "isotope": "61Ni", "quadrupole_coupling_size_MHz": 18.8, "highest_NQR_line_MHz": 9.43}, "Ni3": {"Vzz_1e21_V_per_m2": 2.52, "asymmetry": 0.57, "isotope": "61Ni", "quadrupole_coupling_size_MHz": 9.86, "highest_NQR_line_MHz": 5.19}, "As1": {"Vzz_1e21_V_per_m2": -1.86, "asymmetry": 1.0, "isotope": "75As", "quadrupole_coupling_size_MHz": 14.0, "highest_NQR_line_MHz": 8.08}, "As2": {"Vzz_1e21_V_per_m2": 20.8, "asymmetry": 0.29, "Vzz_axis": "along c", "isotope": "75As", "quadrupole_coupling_size_MHz": 157, "highest_NQR_line_MHz": 79.5}}}, "structure": {"cell": {"a": 4.003, "b": 4.003, "c": 12.101}, "sites": [["Ca", "1a", 0, 0, 0], ["Ca", "2r", 0, 0.5, 0.2983], ["Ni", "1c", 0, 0, 0.5], ["Ni", "1h", 0.5, 0.5, 0.5], ["Ni", "2s", 0.5, 0, 0.1921], ["As", "2s", 0.5, 0, 0.3821], ["As", "2t", 0.5, 0.5, 0.108]], "relaxed_in": "r²SCAN", "starting_structure": "a calculated one from the Open Quantum Materials Database"}, "ground_state": {"method": "r²SCAN", "program": "our DFT code", "energy_above_hull_meV_per_atom": 34, "magnetic_order": "antiferromagnetic", "kind_of_order_is_decided_in_this_method": false}, "notes_on_the_results": {"notes": ["By Löwdin's projections, As1's p orbital along the axis of Vzz holds 1.37 electrons, and the two across it 1.30 each on average; As2's p orbital along the axis of Vzz holds 1.09 electrons, and the two across it 1.43 each on average. These counts move charge from anions to cations, so they compare only between sites with like neighbours, and to about 0.03 electron. In our tests such counts followed large changes of a gradient, but not always those of about 10%.", "The gradient at Ni1, Ni2 and Ni3 is less sure than the known error says. In our repeats of gradients over 0.3 × 10²¹ V/m² that passed our other checks, our DFT code's and VASP's sizes differed by over a quarter at 17 of 48 sites of Ni and 12 of 44 of Ir, against 4% of all others.", "At Ca1, Ca2, Ni1, Ni2 and Ni3, a coarser mesh of k-points may change the gradient by up to a quarter, or by 0.04 × 10²¹ V/m² where it is small.", "Where the asymmetry is near 1, Vzz's sign and axis say little.", "The remaining notes are on the crystal's structure and ground state.", "Another structure of this formula, one from OQMD in space group Immm, lies 33 meV per atom below the crystal.", "The magnetic order is undecided, since the lowest states are too close to rank with confidence. DFT often gives a metal weak moments that the real one lacks, so this one's may not be real."]}, "run_times": {"this_property": ["Our DFT code, r²SCAN single point with electric field gradients, 2 runs (22 atoms, spin-polarised): 80 s (264 k-points) and 2.8 min (484 k-points) on 16 vCPUs (AMD EPYC).", "Our DFT code, r²SCAN single point (22 atoms, 216 k-points, spin-polarised): 2.0 min on 16 vCPUs (AMD EPYC).", "Together these used 98 vCPU-minutes."]}}